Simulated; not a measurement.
{"material": "amorphous SiO₂/largely crystalline HfO₂ with an oxide layer of 50% Ge and 50% Sr", "family": "dipole layers between amorphous silica and largely crystalline hafnia", "design": {"dopant": "Ge", "codopant": "Sr", "share": 50}, "added_cations_1e14_per_cm2": {"Ge": 3.63, "Sr": 3.63}, "method": "Learned potentials made this structure. NEP89 quenched the two films, and PET-MAD relaxed them, and then, with every mass set to 25 u, melted the middle of the stack at 5000 K, held it at 3200 K for 4.5 ps, cooled it to 1400 K in 9 ps and then to 100 K, and relaxed it. r²SCAN at 500 eV (PAW, Γ point, dipole correction) then relaxed it for up to 12 steps, towards 0.12 eV/Å. Atoms tagged 0 stayed where the potentials put them, and those tagged 2 moved as one body. The undoped stacks' and crystalline oxides' values were calculated beforehand in the DFT code, with the same PAW files. A threshold shift is the vacuum step of a blank, which is the same stack with a layer of HfO₂, less this stack's.", "check_against_measurements": "This method missed its check: for six elements, differences between mean shifts were 0.32 V off, where 0.25 was allowed and predicting no change gives 0.44. That supports a large change's direction, and not its size. The other quantities are unchecked. No measured shift was compared for Ge. Measured with Sr alone, in other stacks: the most negative of five caps of unknown dose (Kirsch et al., Applied Physics Letters, 2008), whose shifts were 0.25 to 0.6 V in size (Sivasubramani et al., VLSI Symposium 2007).", "limits": "There is no silicon channel, gate metal or fixed charge, and the layer was put at the interface by hand. The potentials have no explicit long-range electrostatics. PET-MAD's energies favour large dipoles more than r²SCAN's do, so it probably exaggerates differences between layers. The slab's free faces can set its gap. The melt's height is fixed by an assumed volume for each oxide, which the added thickness mostly repeats.", "note": "This is one small glass. Its step scatters from glass to glass by 0.6 to 1.2 V, depending on the layer, so only the mean of many is a prediction. A state's shares are as the DFT code divides it among the atoms, and another division would give other shares.", "zero_of_the_shifts": "The blank only adds HfO₂ to HfO₂, which should shift nothing, yet its vacuum step lies 0.26 ± 0.05 V from that of the stack with no layer, for an unknown cause. So the zero of these shifts is unsure by about that much, and those from the blank were mostly more negative than the measured ones.", "threshold_shift_of_all_cells_V": {"mean": -0.64, "standard_error": 0.074, "cells": 128, "mean_from_the_stack_with_no_layer": -0.375}, "r2SCAN": {"vacuum_step_hafnia_less_silica_eV": -1.678, "slab_gap_eV": 3.863, "highest_filled_state_shares": {"O": 0.95, "Si": 0.0, "Hf": 0.04, "Sr": 0.01, "Ge": 0.0}, "lowest_empty_state_shares": {"O": 0.44, "Si": 0.0, "Hf": 0.53, "Sr": 0.01, "Ge": 0.02}, "threshold_shift_V": 0.588, "largest_force_left_eV_per_angstrom": 0.114, "dopants": {"Ge": {"effective_coordination_number": 4.39, "oxygen_bond_angstrom": 1.788, "share_of_its_oxygens_on_Si": 0.0, "share_of_its_oxygens_on_Hf": 0.94}, "Sr": {"effective_coordination_number": 5.77, "oxygen_bond_angstrom": 2.536, "share_of_its_oxygens_on_Si": 0.33, "share_of_its_oxygens_on_Hf": 0.75}}, "Si_O_Si_bridges": 45, "oxygens_on_one_Si": 6, "O_O_bonds": 0}, "structure_from_the_learned_potentials": {"cell_angstrom": [10.5, 10.5, 29.0], "elements": "O O O Si O O Si Si O O O O O O Si O O Si Si O O O Si O O Si Si Si Si O O O Si Si O O O O O O O O O Si O Si O O O O O O Si Si Si O Si O Si O Si O O Si O Si Si O O O O O O O Hf Hf O O O Hf O O O Hf O Hf Hf O O O O Hf O Hf O O Hf O Hf O Hf O O Hf O Hf O O O O O O Hf O O O O Hf Hf Hf O O O O O Hf O Hf O O O Hf Hf Hf O O Hf O Hf O O O O O Sr Sr O O O O O O Ge Sr Ge Ge Sr O O O O O O Ge", "tags": "01010100010011000111100111110000001010000111001100110011100000001111001121211112211112222111111121111222212212222111221122211112121121122122112111111111111111111111", "positions_angstrom": [[1.491, 1.993, 8.669], [2.22, 4.312, 9.908], [9.067, 2.102, 5.163], [4.935, 9.266, 11.622], [9.126, 8.83, 7.321], [0.961, 3.61, 12.078], [10.117, 4.784, 8.045], [3.852, 3.66, 6.332], [1.049, 8.034, 7.388], [4.986, 8.516, 10.144], [8.272, 7.332, 5.32], [5.706, 0.946, 7.89], [7.162, 2.403, 9.346], [0.311, 10.176, 8.585], [5.2, 6.271, 6.947], [8.322, 10.027, 5.126], [3.523, 3.583, 7.892], [0.838, 0.799, 9.573], [0.883, 4.506, 10.758], [0.802, 6.021, 11.44], [8.944, 10.19, 12.299], [2.605, 4.09, 5.42], [10.39, 8.672, 8.323], [1.904, 0.029, 10.538], [8.88, 6.908, 11.775], [7.089, 3.044, 10.845], [8.666, 0.615, 11.068], [8.197, 5.452, 12.339], [1.323, 4.971, 5.794], [8.034, 4.657, 5.517], [4.728, 7.453, 5.941], [4.507, 6.543, 8.394], [7.152, 0.854, 8.641], [3.943, 8.838, 6.237], [2.512, 7.928, 9.932], [4.949, 4.838, 6.242], [10.158, 4.589, 9.654], [9.481, 3.463, 7.341], [6.614, 1.457, 5.444], [8.233, 0.871, 7.422], [0.058, 4.29, 5.055], [7.73, 10.448, 9.858], [9.344, 4.618, 13.042], [3.921, 7.925, 9.073], [1.112, 4.947, 7.422], [1.286, 8.006, 5.775], [10.065, 1.265, 10.451], [3.628, 2.113, 10.11], [4.82, 10.1, 5.81], [6.773, 6.34, 7.208], [7.555, 4.594, 11.1], [10.084, 7.75, 9.608], [9.26, 3.594, 5.724], [5.319, 1.043, 6.3], [2.731, 2.99, 9.132], [3.319, 9.065, 12.153], [4.465, 1.825, 11.458], [9.29, 6.03, 7.406], [9.034, 8.709, 5.696], [0.013, 8.662, 5.047], [8.076, 6.075, 6.324], [2.578, 8.879, 5.386], [1.52, 6.485, 5.298], [8.101, 0.973, 5.799], [5.12, 0.35, 11.29], [2.098, 9.024, 11.08], [10.323, 7.313, 11.136], [0.742, 8.484, 11.819], [3.565, 8.89, 7.816], [4.25, 2.17, 5.904], [0.455, 3.773, 15.01], [8.033, 2.014, 11.703], [6.869, 5.403, 23.247], [4.95, 3.401, 19.874], [4.157, 5.64, 23.347], [10.364, 8.699, 19.32], [7.531, 2.254, 18.078], [0.899, 10.238, 19.92], [9.356, 8.684, 15.831], [4.274, 1.738, 23.386], [8.181, 0.289, 23.389], [7.072, 7.37, 16.016], [2.642, 5.66, 14.194], [5.892, 1.871, 19.098], [1.142, 5.375, 16.93], [6.938, 7.331, 22.56], [1.375, 3.596, 21.777], [5.235, 7.353, 23.78], [10.455, 3.521, 23.366], [7.118, 4.583, 19.962], [3.37, 7.012, 19.834], [7.04, 5.139, 15.406], [0.972, 7.871, 17.822], [2.889, 1.5, 14.578], [8.098, 1.48, 20.996], [9.991, 4.176, 18.515], [9.531, 9.111, 23.182], [0.468, 6.896, 20.162], [5.052, 5.348, 19.276], [4.909, 1.436, 17.473], [8.932, 5.516, 19.619], [7.997, 8.089, 23.953], [8.284, 6.213, 21.416], [9.147, 5.14, 22.94], [5.664, 1.987, 21.953], [1.937, 5.981, 18.81], [2.688, 2.147, 22.304], [4.867, 5.428, 21.532], [9.803, 2.278, 16.687], [2.303, 5.053, 22.784], [2.952, 0.03, 23.546], [8.456, 9.044, 21.471], [6.359, 3.909, 21.798], [3.735, 10.334, 15.428], [3.31, 9.531, 21.235], [5.719, 7.39, 18.89], [10.23, 6.8, 23.426], [4.146, 8.967, 23.016], [0.788, 5.125, 13.643], [4.482, 8.842, 19.75], [4.604, 3.688, 23.861], [5.465, 0.048, 23.506], [7.992, 3.328, 22.845], [5.783, 0.064, 19.879], [8.962, 7.139, 18.385], [7.911, 9.246, 16.98], [1.967, 4.525, 20.113], [9.358, 1.832, 22.723], [8.945, 9.886, 18.504], [0.179, 0.383, 23.334], [3.575, 5.083, 17.971], [3.511, 4.913, 15.824], [6.801, 0.148, 21.88], [10.188, 7.0, 16.447], [7.24, 5.953, 13.543], [2.85, 7.381, 23.242], [1.66, 0.251, 21.813], [5.827, 8.707, 12.763], [1.267, 6.858, 22.035], [5.772, 8.802, 21.613], [0.356, 1.885, 21.273], [10.146, 4.747, 21.238], [0.809, 8.827, 22.149], [3.465, 9.644, 18.277], [9.888, 2.02, 13.514], [2.666, 8.204, 14.468], [2.932, 3.032, 15.787], [9.046, 5.279, 16.268], [7.753, 0.411, 15.897], [5.222, 4.64, 15.014], [7.604, 3.189, 15.231], [5.807, 9.221, 17.096], [5.614, 7.232, 17.042], [9.763, 1.634, 19.167], [8.049, 2.04, 16.421], [10.327, 4.045, 16.681], [7.946, 8.484, 13.601], [0.306, 6.874, 14.546], [1.223, 0.742, 14.252], [6.113, 5.441, 17.412], [5.613, 2.965, 11.471], [4.078, 7.112, 16.227], [3.638, 1.91, 12.816], [4.422, 10.334, 17.007]]}, "structure_after_r2SCAN": {"cell_angstrom": [10.5, 10.5, 29.0], "elements": "O O O Si O O Si Si O O O O O O Si O O Si Si O O O Si O O Si Si Si Si O O O Si Si O O O O O O O O O Si O Si O O O O O O Si Si Si O Si O Si O Si O O Si O Si Si O O O O O O O Hf Hf O O O Hf O O O Hf O Hf Hf O O O O Hf O Hf O O Hf O Hf O Hf O O Hf O Hf O O O O O O Hf O O O O Hf Hf Hf O O O O O Hf O Hf O O O Hf Hf Hf O O Hf O Hf O O O O O Sr Sr O O O O O O Ge Sr Ge Ge Sr O O O O O O Ge", "tags": "01010100010011000111100111110000001010000111001100110011100000001111001121211112211112222111111121111222212212222111221122211112121121122122112111111111111111111111", "positions_angstrom": [[1.491, 1.993, 8.669], [2.25, 4.281, 9.924], [9.067, 2.102, 5.163], [4.939, 9.26, 11.6], [9.126, 8.83, 7.321], [0.924, 3.534, 12.032], [10.117, 4.784, 8.045], [3.852, 3.66, 6.332], [1.049, 8.034, 7.388], [4.989, 8.504, 10.132], [8.272, 7.332, 5.32], [5.706, 0.946, 7.89], [7.165, 2.39, 9.342], [0.321, 10.177, 8.556], [5.2, 6.271, 6.947], [8.322, 10.027, 5.126], [3.523, 3.583, 7.892], [0.82, 0.798, 9.558], [0.896, 4.473, 10.742], [0.838, 5.981, 11.436], [8.952, 10.134, 12.247], [2.605, 4.09, 5.42], [10.39, 8.672, 8.323], [1.861, 0.026, 10.55], [8.924, 6.843, 11.771], [7.087, 3.012, 10.844], [8.652, 0.58, 11.034], [8.212, 5.398, 12.321], [1.323, 4.971, 5.794], [8.034, 4.657, 5.517], [4.728, 7.453, 5.941], [4.507, 6.543, 8.394], [7.152, 0.854, 8.641], [3.943, 8.838, 6.237], [2.509, 7.937, 9.932], [4.949, 4.838, 6.242], [10.174, 4.585, 9.647], [9.481, 3.463, 7.341], [6.614, 1.457, 5.444], [8.233, 0.871, 7.422], [0.058, 4.29, 5.055], [7.717, 10.416, 9.833], [9.314, 4.538, 13.061], [3.915, 7.921, 9.07], [1.112, 4.947, 7.422], [1.286, 8.006, 5.775], [10.028, 1.257, 10.408], [3.658, 2.067, 10.072], [4.82, 10.1, 5.81], [6.773, 6.34, 7.208], [7.58, 4.552, 11.074], [10.115, 7.765, 9.63], [9.26, 3.594, 5.724], [5.319, 1.043, 6.3], [2.748, 2.966, 9.13], [3.332, 9.083, 12.138], [4.479, 1.793, 11.434], [9.29, 6.03, 7.406], [9.034, 8.709, 5.696], [0.013, 8.662, 5.047], [8.076, 6.075, 6.324], [2.578, 8.879, 5.386], [1.52, 6.485, 5.298], [8.101, 0.973, 5.799], [5.169, 0.333, 11.254], [2.097, 9.029, 11.085], [10.365, 7.278, 11.147], [0.78, 8.434, 11.855], [3.565, 8.89, 7.816], [4.25, 2.17, 5.904], [0.422, 3.591, 14.984], [7.998, 1.95, 11.698], [6.7, 5.111, 23.186], [4.81, 3.115, 19.798], [3.988, 5.348, 23.286], [10.189, 8.427, 19.302], [7.442, 1.971, 18.008], [0.743, 9.968, 19.866], [9.232, 8.467, 15.78], [4.105, 1.446, 23.326], [8.012, -0.003, 23.328], [6.974, 7.149, 15.997], [2.634, 5.436, 14.187], [5.843, 1.602, 19.1], [0.976, 5.155, 16.931], [6.77, 7.039, 22.5], [1.206, 3.304, 21.717], [5.066, 7.061, 23.719], [10.286, 3.229, 23.305], [6.97, 4.283, 19.907], [3.222, 6.738, 19.798], [6.964, 4.961, 15.3], [0.828, 7.653, 17.808], [2.883, 1.275, 14.503], [7.912, 1.199, 20.907], [9.812, 3.9, 18.444], [9.362, 8.819, 23.121], [0.283, 6.602, 20.108], [4.882, 5.058, 19.226], [4.851, 1.181, 17.474], [8.79, 5.248, 19.562], [7.829, 7.797, 23.893], [8.115, 5.921, 21.355], [8.978, 4.848, 22.88], [5.495, 1.695, 21.893], [1.781, 5.716, 18.765], [2.519, 1.855, 22.244], [4.698, 5.136, 21.471], [9.673, 2.052, 16.551], [2.134, 4.761, 22.723], [2.783, -0.262, 23.485], [8.287, 8.752, 21.411], [6.19, 3.617, 21.738], [3.662, 10.094, 15.396], [3.137, 9.233, 21.173], [5.59, 7.092, 18.864], [10.061, 6.508, 23.366], [3.978, 8.675, 22.955], [0.783, 4.945, 13.642], [4.33, 8.568, 19.691], [4.435, 3.396, 23.8], [5.296, -0.244, 23.446], [7.823, 3.036, 22.784], [5.621, -0.215, 19.835], [8.828, 6.868, 18.337], [7.78, 9.029, 16.916], [1.804, 4.25, 20.061], [9.19, 1.54, 22.662], [8.809, 9.634, 18.447], [0.01, 0.091, 23.273], [3.419, 4.816, 17.922], [3.555, 4.669, 15.772], [6.632, -0.144, 21.82], [10.104, 6.802, 16.39], [7.218, 5.904, 13.49], [2.681, 7.089, 23.181], [1.492, -0.041, 21.752], [5.813, 8.676, 12.743], [1.098, 6.566, 21.974], [5.603, 8.51, 21.552], [0.177, 1.6, 21.216], [9.996, 4.47, 21.189], [0.64, 8.535, 22.089], [3.326, 9.407, 18.232], [9.833, 1.875, 13.523], [2.703, 7.944, 14.368], [2.937, 2.805, 15.704], [8.952, 5.072, 16.16], [7.603, 0.183, 15.814], [5.186, 4.432, 14.802], [7.479, 2.987, 15.165], [5.688, 8.971, 17.108], [5.522, 6.99, 17.025], [9.675, 1.369, 19.062], [7.913, 1.816, 16.336], [10.195, 3.826, 16.62], [7.938, 8.433, 13.556], [0.331, 6.714, 14.533], [1.192, 0.608, 14.16], [5.938, 5.164, 17.287], [5.611, 2.948, 11.468], [3.997, 6.872, 16.19], [3.627, 1.813, 12.773], [4.315, 10.104, 16.992]]}, "run_times": ["melt and quench of 2 cells with the learned potential PET-MAD, 64 runs (164 atoms): 3,518 to 6,139 s each on 4 vCPUs (AMD EPYC).", "r²SCAN relaxation, 128 runs (164 atoms): 112 to 991 s each on 16 vCPUs (AMD EPYC, Intel Xeon).", "HSE06 single point, 4 runs (164 atoms): 433 to 729 s each on 16 vCPUs (AMD EPYC, Intel Xeon)."]}